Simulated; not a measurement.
{"series": "Interstitials at the perfect 60° dislocation (As core) in GaAs", "what_changes": "the defect", "about": "These values are gathered from the members' own records, and the series may have further members that aren't given here. A pair of members is compared in the methods that have both. The methods disagree on it if two put it in opposite orders, each by more than any stated margin, and it's otherwise too close to tell if one is within that margin. Signs are counted likewise. A percentage is null where the mean size is within the margin. Agreement between methods doesn't show that they're right.", "quantities": [{"quantity": "the binding energy at the best place found, with the Fermi level at mid-gap unless a note says otherwise, in eV (positive for attraction)", "methods_and_checks": ["Plane-wave PAW DFT, on periodic arrays of dislocations 1 to 4 nm apart. r²SCAN relaxed the structures, and the other methods are single points. This kind of calculation missed its small check against measurements. In Si, r²SCAN binds neutral O 44% and neutral B 90% more strongly than measured, and neutral Au 53% more weakly, though measurements average over sites. A weaker check of sites, mostly against images of nitride alloys, passed with 9 of 10: in eight cases in GaN, AlN and diamond (four from one experiment) r²SCAN puts the solute on the observed side of the core, as its size alone would, and in GaN it picks the dislocation that gathers more Al, but not the one that gathers more Mg. Binding energies in other hosts, and the charge levels, are unchecked."], "members": [{"member": "H", "note": "Its charge is +1 at the core and +1 in the perfect crystal. Its record lists doubts.", "r²SCAN": 1.34, "HSE06": 1.4, "dielectric-dependent r²SCAN hybrid": 1.39}, {"member": "Li", "note": "Its charge is +1 at the core and +1 in the perfect crystal. Its record lists doubts.", "r²SCAN": 0.65, "HSE06": 0.65, "dielectric-dependent r²SCAN hybrid": 0.66}, {"member": "Be", "note": "Its charge is 0 at the core and +2 in the perfect crystal.", "r²SCAN": 2.01, "HSE06": 1.93, "dielectric-dependent r²SCAN hybrid": 2.09}, {"member": "O", "r²SCAN": 1.25, "HSE06": 1.19, "dielectric-dependent r²SCAN hybrid": 1.24}, {"member": "F", "note": "Its charge is +1 at the core and −1 in the perfect crystal. Its record lists doubts.", "r²SCAN": 0.75, "HSE06": 0.83, "dielectric-dependent r²SCAN hybrid": 0.76}, {"member": "Ni", "r²SCAN": 1.22, "HSE06": 1.17, "dielectric-dependent r²SCAN hybrid": 1.23}, {"member": "Cu", "note": "Its charge is +1 at the core and +1 in the perfect crystal. Its record lists doubts.", "r²SCAN": 1.33, "HSE06": 1.2, "dielectric-dependent r²SCAN hybrid": 1.32}, {"member": "Zn", "note": "Its charge is 0 at the core and +2 in the perfect crystal. Its record lists doubts.", "r²SCAN": 2.05, "HSE06": 1.98, "dielectric-dependent r²SCAN hybrid": 2.15}], "agreement": {"margin": 0.03, "all methods": {"on_each_member's_sign": {"agree": 8, "disagree": 0}, "on_each_pair's_order": {"agree": 24, "disagree": 0, "too_close_to_tell": 4}}, "HSE06 against r²SCAN": {"on_each_member's_sign": {"agree": 8, "disagree": 0}, "on_each_pair's_order": {"agree": 24, "disagree": 0, "too_close_to_tell": 4}, "mean_difference": -0.0313, "mean_absolute_difference_as_percent_of_the_mean_size": 5.0, "mean_absolute_difference_in_changes_between_members_as_percent_of_their_mean_size": 14.4}, "dielectric-dependent r²SCAN hybrid against r²SCAN": {"on_each_member's_sign": {"agree": 8, "disagree": 0}, "on_each_pair's_order": {"agree": 26, "disagree": 0, "too_close_to_tell": 2}, "mean_difference": 0.03, "mean_absolute_difference_as_percent_of_the_mean_size": 2.6, "mean_absolute_difference_in_changes_between_members_as_percent_of_their_mean_size": 8.1}}}]}